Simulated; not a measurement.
{"formula": "Cs3TmY2S6", "space_group": "C2/m", "property": "refractive index and optical absorption", "method": {"name": "r²SCAN+rVV10 by independent particles, moved to HSE06's gap, without excitons, local fields, phonons or spin–orbit coupling", "program": "our DFT code", "known_error": "We have no test with 4f electrons held in the core, and in our tests on 54 other crystals with direct gaps over 1.2 eV, it missed the refractive index measured below the gap by 3% on average."}, "notes": ["The 4f electrons of Tm are held in the core, so every transition from or to them is missing, and the real crystal can absorb light below these onsets.", "The onsets share the error of HSE06's gap. In our tests on six semiconductors with 4f electrons in the core, HSE06's gap was narrower than the measured one, mostly an edge of absorption, by 0.35 eV on average and by up to 0.6.", "Coordinates of k are in the reciprocal axes of the conventional cell.", "The remaining notes are on the crystal's structure and ground state.", "Tm is calculated as trivalent, with its 4f electrons held in the core, so their moment and levels are left out. Its PAW file is pslibrary's, regenerated with an added f projector that was set by agreement with VASP.", "Tm's empty 4f level may really lie below the conduction band, and narrow the gap.", "The gap in r²SCAN+rVV10 is usually too narrow, unless a real 4f level lies inside it."], "values": {"refractive_index_at_long_wavelengths": 2.17, "electronic_permittivity": 4.7, "refractive_index_at_589_nm": 2.26, "refractive_index_at_589_nm_by_polarisation": {"perpendicular to the ab plane": 2.22, "along b": 2.28, "along a": 2.28}, "birefringence_at_long_wavelengths": 0.047, "birefringence_at_589_nm": 0.059, "abbe_number": 16, "onset_of_direct_absorption_at_1_per_μm_eV": 3.66, "onset_above_band_gap_eV": 0.62, "onset_of_direct_absorption_at_10_per_μm_eV": 3.82, "direct_absorption_at_589_nm_per_μm": 0, "efficiency_of_an_ideal_solar_cell_0.5_μm_thick_by_direct_absorption_percent": 0.6}, "structure": {"cell": {"a": 6.998, "b": 12.119, "c": 8.347, "beta": 106.23}, "sites": [["Cs", "2a", 0, 0, 0], ["Cs", "4g", 0, 0.3326, 0], ["Tm", "2d", 0, 0.5, 0.5], ["Y", "4h", 0, 0.1666, 0.5], ["S", "4i", 0.2315, 0, 0.6825], ["S", "8j", 0.2254, 0.3353, 0.6821]], "relaxed_in": "r²SCAN+rVV10", "starting_structure": "a calculated one from the Alexandria database"}, "ground_state": {"method": "r²SCAN+rVV10", "program": "our DFT code", "energy_above_hull_meV_per_atom": 3, "magnetic_order_without_4f_moments": "none"}, "notes_on_the_results": {"notes": ["Every transition is moved up by 0.63 eV, which makes the least direct gap 3.39 eV, as in HSE06. The band gap in HSE06 is 3.04 eV, and without phonons nothing is absorbed between the two.", "The transition across r²SCAN+rVV10's least direct gap, at a point near k = (0.5, 0.34, −0.48), is forbidden or nearly so: its Kane energy 2|p|²/m is under 0.01 eV. The first transition at that point whose mean Kane energy is 1 eV or more lies 0.32 eV higher.", "The polarisations' onsets lie close together: their spread, from where one reaches 1 per μm to where all do, is 0.04 eV.", "Up to 10 eV, the mean ε₂, smoothed by 0.1 eV, has peaks of 5.1 at 4.7 eV and 8.2 at 7.8 eV.", "Sunlight (AM1.5G) offers 1.6 mA/cm² above the band gap of 3.04 eV, of which a film 500 nm thick on a mirror, with no reflection at its front, absorbs 0.2 by direct transitions. With only the radiative loss of a perfect absorber with that gap, a film's efficiency would be 0.6%. With so indirect a gap a real film also absorbs with a phonon's help, as silicon does, and could be far more efficient."]}, "run_times": {"this_property": ["Our DFT code, HSE06 single point with band energies (12 atoms, 30 k-points, bands at 5 k-points): 4.2 min on 16 vCPUs (Intel Xeon).", "Our DFT code, r²SCAN+rVV10 single point with independent-particle optics (12 atoms, 48 k-points, 124 bands, k·p interpolation between the k-points): 1.7 min on 4 vCPUs (Intel Xeon).", "Our DFT code, r²SCAN+rVV10 single point with independent-particle optics (12 atoms, 48 k-points, 1 k-point for the optics, 41 empty bands): 50 s on 4 vCPUs (Intel Xeon).", "Together these used 78 vCPU-minutes."]}}